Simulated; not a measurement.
{"formula": "C20H14N6PdS4", "space_group": "P-1", "property": "orbital make-up of the electronic states", "method": {"name": "r²SCAN+rVV10, with Löwdin's projections of the states", "program": "our DFT code", "known_error": "In our tests on 61 crystals, our DFT code and VASP agreed within 0.05 eV on a centre and 1 point on a share nine times in ten, but another choice of orbitals often changes a share by 10 to 60% of itself, and typically moves a centre by 0.1 eV, or by 0.3 for an early metal's d and 0.7 for a metal's p."}, "notes": ["Our DFT code projects the states on free atoms' orbitals, made orthogonal by Löwdin's method, and our own script averages over energy, so counts and shares are approximate.", "A shell's centre is the mean energy of the middle 80% of its filled states, over all its element's atoms, and its marks are the means around their 10% and 90% points. Its count includes its share of the bonds, so a formally empty shell has one too.", "Energies are from the valence-band top, and states are counted down to −12 eV. A shell may have gaps between its marks, so its centre is a mean and needn't be a level. Weight in a distant band can pull a mark far out, and the centre too.", "The shares of the highest filled and the lowest empty state are means over any states that are degenerate with them. Those within 0.3 eV can differ, since a flatter band nearby can outweigh that state.", "The rest of the states lies in shells that aren't named, such as most elements' outer s, or in no orbital, as between the atoms. Most metals' empty p shells aren't projected on, so their neighbours' counts and shares take in part of that weight."], "caution": "Some of these results are doubtful; see the notes after them.", "structure": {"cell": {"a": 6.357, "b": 7.414, "c": 11.079, "alpha": 87.32, "beta": 82.73, "gamma": 84.46}, "sites": [["Pd", "1a", 0, 0, 0], ["C", "2i", 0.0358, 0.5403, 0.1632], ["C", "2i", 0.0584, 0.4616, 0.944], ["C", "2i", 0.0752, 0.3835, 0.7338], ["C", "2i", 0.0892, 0.8172, 0.6102], ["C", "2i", 0.1062, 0.8656, 0.7301], ["C", "2i", 0.2685, 0.3841, 0.9408], ["C", "2i", 0.295, 0.8216, 0.7784], ["C", "2i", 0.3742, 0.311, 0.836], ["C", "2i", 0.4, 0.2409, 0.6221], ["C", "2i", 0.4672, 0.7201, 0.7125], ["N", "2i", 0.0782, 0.7747, 0.5119], ["N", "2i", 0.278, 0.3118, 0.7342], ["N", "2i", 0.3908, 0.3697, 0.337], ["H", "2i", 0.0067, 0.3779, 0.6495], ["H", "2i", 0.1962, 0.4822, 0.1707], ["H", "2i", 0.2893, 0.2039, 0.5623], ["H", "2i", 0.3535, 0.3747, 0.0196], ["H", "2i", 0.4939, 0.3465, 0.5782], ["H", "2i", 0.4932, 0.8753, 0.354], ["H", "2i", 0.4633, 0.75, 0.1704], ["S", "2i", 0.1176, 0.0309, 0.186], ["S", "2i", 0.3318, 0.8772, 0.924]], "relaxed_in": "r²SCAN+rVV10", "starting_structure": "a measured one from the Crystallography Open Database"}, "values": {"filled_shells": {"Pd 4d": {"electrons_per_atom": 9.0, "centre_eV": -2.97, "lower_mark_eV": -5.5, "upper_mark_eV": -1.3}, "C 2p": {"electrons_per_atom": 2.5, "centre_eV": -6.38, "lower_mark_eV": -10.0, "upper_mark_eV": -3.2}, "N 2p": {"electrons_per_atom": 3.2, "centre_eV": -5.13, "lower_mark_eV": -8.4, "upper_mark_eV": -3.2}, "H 1s": {"electrons_per_atom": 0.6, "centre_eV": -7.12, "lower_mark_eV": -9.5, "upper_mark_eV": -5.2}, "S 3p": {"electrons_per_atom": 4.2, "centre_eV": -3.34, "lower_mark_eV": -6.7, "upper_mark_eV": -0.8}}, "shares_within_0.3_eV_of_the_valence_band_top_percent": {"S 3p": 59, "Pd 4d": 17, "C 2p": 14, "N 2p": 8, "the rest": 2}, "shares_within_0.3_eV_of_the_conduction_band_bottom_percent": {"C 2p": 68, "N 2p": 22, "S 3p": 5, "H 1s": 2, "the rest": 3}, "shares_of_the_highest_filled_state_percent": {"S 3p": 62, "Pd 4d": 16, "C 2p": 13, "N 2p": 7, "the rest": 2}, "shares_of_the_lowest_empty_state_percent": {"C 2p": 69, "N 2p": 24, "H 1s": 2, "S 3p": 2, "the rest": 3}}, "ground_state": {"method": "r²SCAN+rVV10", "program": "our DFT code", "energy_above_hull_meV_per_atom": 277, "magnetic_order": "none"}, "notes_on_the_results": {"notes": ["What a shell has below the lowest energy that is counted, as in the 2s bands of N, O and F, is left out, so its count can be short. That limit may run through a band here, so the marks and centres of C 2p may depend on it.", "The remaining notes are on the crystal's structure and ground state.", "Its volume ends 6% smaller than in the measured structure from which it began. The calculation leaves out thermal and zero-point expansion.", "In our tests on crystals of molecules, so narrow a gap in r²SCAN+rVV10 was typically 25 to 40% narrower than HSE06's."]}, "run_times": {"this_property": ["Our DFT code, r²SCAN+rVV10 single point with density of states (45 atoms, 60 k-points, 360-point k-mesh for the density of states): 89 s on 16 vCPUs (AMD EPYC)."]}}